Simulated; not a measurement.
{"formula": "BaCuZn", "space_group": "C2/m", "property": "optical response and colour of a metal", "method": {"name": "r²SCAN", "program": "dft", "known_error": "In our tests on 21 metals, its reflectance near 633 nm missed the measured one by 4 percentage points in the median, but by 19 to 28 in copper, TiN and AuAl₂, and in an earlier test by 38 in VN."}, "notes": ["The spectrum is that of independent particles, without local fields or spin–orbit coupling. The free electrons' damping isn't calculated, but taken as 0.1 eV. The transitions between bands are smeared by 0.1 eV, and their lifetimes, which would smooth peaks and dips, are left out.", "A reflectance is a flat surface's at normal incidence, and the colour is that of its mirror reflection in daylight. They and ε are means over polarisations. The film is free-standing and has that mean ε, and the sunlight is AM1.5G. The sphere is far smaller than the wavelength, and a value for a range is a mean over photon energy.", "r²SCAN puts the filled d bands of Cu too high, so any transitions from them begin too low, in a true metal by some tenths of an eV.", "The lowest plasmon is taken as the first energy at which ε₁ rises through zero with an ε₂ under 2, or under 5 if that zero is sharp. The strongest peak of energy loss can lie far higher. Over 8 eV ε₁ often grazes zero, so the plasmon can be many eV wide, and another zero could have counted. Its energy hasn't been tested against measurement."], "caution": "The crystal's structure or ground state is in some doubt; see the notes after the results.", "values": {"unscreened_plasma_energy_of_free_electrons_eV": 3.41, "least_unscreened_plasma_energy_over_polarisations_eV": 2.32, "polarisation_of_plasmon_and_onset": "in the direction in which the crystal conducts best", "lowest_plasmon_eV": 9.13, "interband_onset_eV": null, "reflectance_percent": {"450 nm": 46, "550 nm": 60, "633 nm": 62, "650 nm": 62}, "permittivity_at_633_nm": {"ε1": -7.7, "ε2": 13}, "interband_ε2": {"0.5 eV": 80, "0.75 eV": 47, "1 eV": 30, "1.25 eV": 25, "1.5 eV": 18, "2 eV": 12, "3 eV": 8.8, "5 eV": 3.6}, "plasmonic_quality_−ε1/ε2_at_633_nm": 0.59, "colour_CIELAB": {"L*": 81, "a*": -2, "b*": 12, "C*": 12}, "sunlight_absorbed_by_an_opaque_piece_percent": 38, "daylight_through_a_10_nm_film_percent": 39, "width_of_hyperbolic_range_eV": 0.0, "absorption_of_a_small_sphere_in_water_um2_per_um3": {"400 to 700 nm": 27, "700 to 1350 nm": 5.4}, "mean_interband_ε2_from_800_to_2500_nm": 36}, "structure": {"cell": {"a": 11.727, "b": 4.234, "c": 7.353, "beta": 124.41}, "sites": [["Ba", "4i", 0.0747, 0, 0.2996], ["Cu", "4i", 0.3711, 0, 0.3107], ["Zn", "4i", 0.2636, 0, 0.9014]], "relaxed_in": "r²SCAN", "starting_structure": "a guess, made by putting other elements into a known structure and scaling its cell"}, "ground_state": {"method": "r²SCAN", "program": "dft", "energy_above_hull_meV_per_atom": 48, "magnetic_order": "none"}, "notes_on_the_results": {"notes": ["The free electrons' plasma energy is 3.41 eV (4.4 along b, 3.2 nearly perpendicular to the ab plane and 2.3 at 10° from a). The plasmon is given for light polarised in the direction in which the crystal conducts best. With the transitions between bands, the lowest plasmon lies at 9.13 eV, where that polarisation's ε₁ rises through zero and ε₂, with the free electrons' part, is 0.95.", "For light polarised in the direction in which the crystal conducts best, the ε₂ of the transitions between bands is already over 1 at 0.3 eV, the lowest energy that is looked at, so no onset is given. A clear window, in which it stays under 1 just above the plasmon, is looked for only where the plasmon lies under 5 eV.", "At 633 nm, by axis, ε is −13 + 13i along b, −8.7 + 12i nearly perpendicular to the bc plane and −1.7 + 14i at 9° from c. Depending on the polarisation, the reflectance runs from 54 to 71%, a contrast of 17 points.", "The absorption of a small sphere of it in water has no strong, clear peak between 0.5 and 5 eV, but rises to 135 μm² per μm³ by 5 eV. The sphere's plasmon needs ε₁ near −3.5 and a small ε₂.", "From 0.86 eV to 1.80 eV, ε₁ is negative for one polarisation and positive for another, and that is the widest of several such stretches. But to count as hyperbolic it has to be larger in size than ε₂ in both, and no such range is 0.05 eV wide. Within that stretch it comes nearest at 1.40 eV, where ε is −20 + 22i at 50° from c and 3.9 + 19i at 16° from a.", "The remaining notes are on the crystal's structure and ground state.", "The crystal's relaxation moved far from the starting structure."]}, "run_times": {"this_property": ["r²SCAN single point with independent-particle optics (6 atoms, 400 k-points, 200-point k-mesh for the optics, 95 bands, k·p interpolation between the k-points): 3.0 min on 4 vCPUs (Intel Xeon)."]}}